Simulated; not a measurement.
{"material": "amorphous SiO₂/largely crystalline HfO₂ with an oxide layer of 50% Be and 50% In", "family": "dipole layers between amorphous silica and largely crystalline hafnia", "design": {"dopant": "Be", "codopant": "In", "share": 50}, "added_cations_1e14_per_cm2": {"Be": 3.63, "In": 3.63}, "method": "Learned potentials made this structure. NEP89 quenched the two films, and PET-MAD relaxed them, and then, with every mass set to 25 u, melted the middle of the stack at 5000 K, held it at 3200 K for 4.5 ps, cooled it to 1400 K in 9 ps and then to 100 K, and relaxed it. r²SCAN at 500 eV (PAW, Γ point, dipole correction) then relaxed it for up to 12 steps, towards 0.12 eV/Å. Atoms tagged 0 stayed where the potentials put them, and those tagged 2 moved as one body. The undoped stacks' and crystalline oxides' values were calculated beforehand in the DFT code, with the same PAW files. A threshold shift is the vacuum step of a blank, which is the same stack with a layer of HfO₂, less this stack's.", "check_against_measurements": "This method missed its check: for six elements, differences between mean shifts were 0.32 V off, where 0.25 was allowed and predicting no change gives 0.44. That supports a large change's direction, and not its size. The other quantities are unchecked. No measured shift was compared for Be. No measured shift was compared for In.", "limits": "There is no silicon channel, gate metal or fixed charge, and the layer was put at the interface by hand. The potentials have no explicit long-range electrostatics. PET-MAD's energies favour large dipoles more than r²SCAN's do, so it probably exaggerates differences between layers. The slab's free faces can set its gap. The melt's height is fixed by an assumed volume for each oxide, which the added thickness mostly repeats.", "note": "This is one small glass. Its step scatters from glass to glass by 0.6 to 1.2 V, depending on the layer, so only the mean of many is a prediction. A state's shares are as the DFT code divides it among the atoms, and another division would give other shares.", "zero_of_the_shifts": "The blank only adds HfO₂ to HfO₂, which should shift nothing, yet its vacuum step lies 0.26 ± 0.05 V from that of the stack with no layer, for an unknown cause. So the zero of these shifts is unsure by about that much, and those from the blank were mostly more negative than the measured ones. This layer's mean shift is negative from the blank and positive from the stack with no layer, so the calculation doesn't show which way it moves a threshold.", "threshold_shift_of_all_cells_V": {"mean": -0.078, "standard_error": 0.077, "cells": 125, "mean_from_the_stack_with_no_layer": 0.182}, "r2SCAN": {"vacuum_step_hafnia_less_silica_eV": -1.178, "slab_gap_eV": 3.472, "highest_filled_state_shares": {"Si": 0.01, "O": 0.95, "Hf": 0.02, "Be": 0.02, "In": 0.01}, "lowest_empty_state_shares": {"Si": 0.04, "O": 0.55, "Hf": 0.05, "Be": 0.01, "In": 0.35}, "threshold_shift_V": -0.062, "largest_force_left_eV_per_angstrom": 0.809, "dopants": {"Be": {"effective_coordination_number": 3.32, "oxygen_bond_angstrom": 1.598, "share_of_its_oxygens_on_Si": 0.36, "share_of_its_oxygens_on_Hf": 0.71}, "In": {"effective_coordination_number": 4.36, "oxygen_bond_angstrom": 2.122, "share_of_its_oxygens_on_Si": 0.35, "share_of_its_oxygens_on_Hf": 0.65}}, "Si_O_Si_bridges": 43, "oxygens_on_one_Si": 10, "O_O_bonds": 0}, "structure_from_the_learned_potentials": {"cell_angstrom": [10.5, 10.5, 28.0], "elements": "Si Si O O O O Si Si O Si Si Si O O Si O O O O O Si Si Si O Si Si O O Si Si O Si O O O O O Si Si O O O O O O O O O O O Si O Si O O O Si O O O Si O O O O O O O O Si Si O O O O O Hf Hf Hf O O O Hf O O O O O Hf O Hf O Hf O O O O Hf O O Hf O Hf Hf Hf O O Hf Hf O Hf O O O O O Hf O O O O O Hf Hf Hf O Hf O Hf O O O O O O Hf O O O O O Hf O Hf O Be O In O Be In O In O O Be O Be O O O In", "tags": "111011101000100000101010100111110001000011100110010010100101111001100101112111111212122221212121122212221112112222121112212121122211112222221121111111111111111111", "positions_angstrom": [[1.006, 2.968, 13.886], [8.097, 1.061, 9.186], [2.127, 5.814, 9.555], [2.651, 1.291, 7.159], [10.373, 2.721, 15.062], [10.265, 0.408, 13.083], [3.936, 7.391, 12.256], [8.625, 1.405, 6.049], [8.021, 6.262, 11.667], [2.862, 2.906, 7.089], [1.826, 6.92, 8.442], [10.411, 3.842, 6.0], [5.299, 6.483, 12.153], [6.499, 3.457, 7.323], [7.624, 4.631, 7.367], [4.256, 3.054, 6.168], [7.015, 5.874, 6.543], [8.949, 10.359, 5.627], [7.259, 7.985, 13.032], [7.37, 8.236, 5.501], [9.137, 0.004, 12.037], [3.783, 0.12, 7.196], [2.432, 4.263, 9.815], [3.461, 9.398, 6.165], [8.138, 7.875, 11.554], [7.291, 8.768, 8.707], [8.755, 1.414, 7.693], [0.285, 5.502, 12.085], [10.445, 4.059, 11.401], [7.556, 3.9, 10.157], [9.35, 8.886, 11.723], [6.79, 6.326, 12.771], [2.096, 7.242, 5.296], [6.136, 8.044, 7.817], [7.091, 1.838, 5.563], [4.986, 1.923, 11.711], [9.135, 4.276, 6.912], [0.604, 6.722, 5.783], [6.324, 7.329, 6.354], [3.176, 3.6, 8.548], [2.064, 1.78, 13.945], [1.648, 4.449, 14.034], [7.31, 2.386, 9.642], [7.843, 4.937, 8.93], [9.776, 2.42, 5.418], [7.381, 8.141, 10.167], [1.701, 8.354, 9.241], [1.421, 3.504, 6.583], [3.222, 7.095, 7.619], [6.039, 6.244, 15.822], [3.409, 7.758, 6.141], [8.639, 8.682, 7.748], [1.385, 5.873, 13.259], [4.869, 7.239, 5.632], [3.805, 8.309, 10.9], [10.0, 7.893, 5.518], [8.78, 8.806, 6.1], [2.325, 10.476, 10.825], [7.026, 10.352, 8.955], [8.913, 3.876, 11.005], [4.867, 3.562, 11.721], [6.216, 4.196, 11.047], [0.963, 3.679, 10.174], [5.224, 0.85, 6.972], [3.758, 9.966, 8.657], [0.214, 2.92, 12.487], [3.48, 4.007, 11.018], [0.204, 5.249, 5.163], [0.657, 6.54, 7.401], [2.903, 9.284, 9.903], [5.748, 2.313, 6.451], [9.018, 0.68, 10.526], [3.732, 5.341, 15.808], [8.826, 2.527, 18.817], [7.868, 2.47, 22.832], [0.786, 2.488, 19.168], [10.1, 4.179, 18.727], [7.265, 5.863, 17.427], [5.043, 7.872, 18.696], [1.105, 7.657, 17.053], [6.309, 9.498, 15.145], [2.618, 5.975, 22.826], [10.268, 7.722, 18.727], [10.31, 2.473, 22.775], [2.674, 6.398, 12.432], [7.87, 5.969, 22.827], [2.611, 9.474, 22.829], [10.264, 7.726, 20.818], [9.014, 7.722, 22.404], [9.011, 6.154, 18.431], [6.428, 9.47, 21.304], [3.7, 2.448, 18.558], [9.015, 0.719, 22.407], [0.93, 5.923, 19.186], [7.541, 4.217, 21.015], [6.98, 5.175, 13.824], [8.622, 4.146, 16.801], [3.762, 0.721, 22.405], [5.014, 0.72, 20.82], [7.543, 0.718, 21.018], [5.531, 4.393, 15.015], [5.014, 7.719, 20.818], [3.762, 7.723, 22.402], [3.764, 4.222, 22.406], [10.11, 0.834, 18.609], [6.305, 0.715, 17.284], [6.205, 2.48, 19.161], [1.178, 5.975, 21.299], [7.574, 9.653, 16.862], [6.222, 5.919, 19.144], [6.428, 5.969, 21.303], [7.542, 7.721, 21.017], [5.014, 4.22, 20.822], [10.265, 0.721, 20.819], [6.847, 7.843, 17.515], [10.311, 5.974, 22.772], [4.258, 9.484, 15.131], [0.815, 0.464, 17.009], [0.948, 9.495, 19.158], [2.292, 7.726, 21.01], [2.293, 0.724, 21.013], [2.106, 9.22, 15.351], [6.427, 2.467, 21.305], [7.364, 2.445, 17.363], [1.175, 9.475, 21.299], [6.131, 9.528, 19.221], [4.767, 0.688, 18.635], [10.306, 9.475, 22.774], [1.179, 2.474, 21.301], [2.617, 2.474, 22.83], [6.571, 2.604, 15.157], [0.915, 6.892, 14.396], [3.628, 9.379, 18.941], [6.007, 4.103, 17.181], [5.053, 9.47, 22.772], [9.015, 4.219, 22.402], [5.059, 2.47, 22.778], [5.06, 5.974, 22.778], [7.863, 9.47, 22.837], [2.293, 4.223, 21.015], [3.761, 5.868, 18.559], [4.716, 4.072, 18.803], [10.265, 4.22, 20.816], [2.22, 9.552, 17.422], [8.796, 1.001, 16.836], [1.289, 7.929, 15.387], [7.678, 0.08, 12.901], [10.21, 0.487, 15.159], [9.076, 9.318, 18.286], [10.0, 3.826, 16.074], [6.178, 1.421, 13.508], [8.762, 9.38, 15.203], [2.17, 5.713, 17.243], [4.708, 3.85, 13.301], [4.077, 8.206, 13.629], [4.567, 6.608, 16.074], [3.789, 0.176, 16.81], [7.525, 9.282, 14.116], [0.615, 4.396, 16.984], [4.422, 0.446, 13.826], [4.13, 7.938, 16.751], [3.068, 0.972, 12.377]]}, "structure_after_r2SCAN": {"cell_angstrom": [10.5, 10.5, 28.0], "elements": "Si Si O O O O Si Si O Si Si Si O O Si O O O O O Si Si Si O Si Si O O Si Si O Si O O O O O Si Si O O O O O O O O O O O Si O Si O O O Si O O O Si O O O O O O O O Si Si O O O O O Hf Hf Hf O O O Hf O O O O O Hf O Hf O Hf O O O O Hf O O Hf O Hf Hf Hf O O Hf Hf O Hf O O O O O Hf O O O O O Hf Hf Hf O Hf O Hf O O O O O O Hf O O O O O Hf O Hf O Be O In O Be In O In O O Be O Be O O O In", "tags": "111011101000100000101010100111110001000011100110010010100101111001100101112111111212122221212121122212221112112222121112212121122211112222221121111111111111111111", "positions_angstrom": [[1.013, 3.043, 13.722], [8.092, 1.058, 9.154], [2.121, 5.81, 9.541], [2.651, 1.291, 7.159], [10.231, 2.784, 14.728], [10.361, 0.406, 12.882], [3.936, 7.347, 12.237], [8.625, 1.405, 6.049], [8.056, 6.235, 11.556], [2.862, 2.906, 7.089], [1.826, 6.92, 8.442], [10.411, 3.842, 6.0], [5.325, 6.536, 11.997], [6.499, 3.457, 7.323], [7.624, 4.631, 7.367], [4.256, 3.054, 6.168], [7.015, 5.874, 6.543], [8.949, 10.359, 5.627], [7.305, 7.931, 12.951], [7.37, 8.236, 5.501], [9.2, -0.038, 11.882], [3.783, 0.12, 7.196], [2.329, 4.249, 9.732], [3.461, 9.398, 6.165], [8.189, 7.85, 11.488], [7.291, 8.768, 8.707], [8.755, 1.414, 7.693], [0.235, 5.478, 11.833], [10.409, 4.007, 11.214], [7.508, 3.876, 10.124], [9.43, 8.835, 11.609], [6.799, 6.281, 12.638], [2.096, 7.242, 5.296], [6.136, 8.044, 7.817], [7.091, 1.838, 5.563], [4.938, 1.96, 11.613], [9.135, 4.276, 6.912], [0.604, 6.722, 5.783], [6.324, 7.329, 6.354], [3.176, 3.6, 8.548], [2.2, 1.98, 13.944], [1.47, 4.582, 13.898], [7.272, 2.359, 9.618], [7.843, 4.937, 8.93], [9.776, 2.42, 5.418], [7.356, 8.147, 10.157], [1.703, 8.343, 9.247], [1.421, 3.504, 6.583], [3.222, 7.095, 7.619], [5.945, 6.335, 15.408], [3.409, 7.758, 6.141], [8.639, 8.682, 7.748], [1.282, 5.938, 13.015], [4.869, 7.239, 5.632], [3.752, 8.414, 11.014], [10.0, 7.893, 5.518], [8.78, 8.806, 6.1], [2.224, 10.515, 10.698], [7.026, 10.352, 8.955], [8.849, 3.776, 11.018], [4.771, 3.574, 11.576], [6.11, 4.22, 10.889], [0.818, 3.709, 9.888], [5.224, 0.85, 6.972], [3.758, 9.966, 8.657], [0.484, 2.871, 12.191], [3.303, 3.879, 10.948], [0.204, 5.249, 5.163], [0.657, 6.54, 7.401], [2.878, 9.306, 9.897], [5.748, 2.313, 6.451], [9.095, 0.664, 10.402], [3.635, 5.465, 15.417], [8.735, 2.632, 18.471], [7.769, 2.544, 22.466], [0.703, 2.57, 18.801], [10.016, 4.272, 18.355], [7.159, 5.948, 17.021], [4.926, 7.902, 18.311], [1.001, 7.74, 16.69], [6.234, 9.721, 14.816], [2.52, 6.048, 22.459], [10.163, 7.787, 18.371], [10.211, 2.546, 22.408], [2.632, 6.407, 12.257], [7.771, 6.042, 22.461], [2.513, 9.547, 22.463], [10.165, 7.799, 20.452], [8.916, 7.796, 22.038], [8.904, 6.25, 18.044], [6.329, 9.543, 20.938], [3.63, 2.539, 18.13], [8.917, 0.793, 22.04], [0.827, 6.009, 18.822], [7.442, 4.29, 20.649], [6.977, 5.039, 13.586], [8.51, 4.231, 16.418], [3.663, 0.795, 22.039], [4.915, 0.794, 20.454], [7.444, 0.791, 20.652], [5.412, 4.424, 14.751], [4.916, 7.793, 20.452], [3.663, 7.796, 22.036], [3.666, 4.296, 22.04], [10.019, 0.942, 18.28], [6.205, 0.802, 16.989], [6.109, 2.58, 18.817], [1.08, 6.048, 20.932], [7.453, 9.733, 16.651], [6.129, 5.995, 18.767], [6.329, 6.042, 20.937], [7.443, 7.795, 20.65], [4.915, 4.294, 20.455], [10.167, 0.795, 20.453], [6.728, 7.912, 17.143], [10.212, 6.048, 22.406], [4.141, 9.561, 14.861], [0.729, 0.527, 16.697], [0.87, 9.543, 18.808], [2.193, 7.799, 20.644], [2.194, 0.798, 20.647], [2.019, 9.296, 14.997], [6.328, 2.541, 20.939], [7.259, 2.532, 17.017], [1.077, 9.548, 20.933], [6.051, 9.583, 18.834], [4.666, 0.775, 18.297], [10.207, 9.548, 22.408], [1.08, 2.547, 20.935], [2.518, 2.547, 22.464], [6.356, 2.563, 14.877], [0.73, 7.052, 14.017], [3.537, 9.458, 18.591], [5.914, 4.2, 16.85], [4.954, 9.543, 22.406], [8.916, 4.292, 22.036], [4.96, 2.543, 22.412], [4.962, 6.047, 22.412], [7.765, 9.544, 22.471], [2.194, 4.297, 20.649], [3.641, 5.952, 18.233], [4.614, 4.172, 18.454], [10.166, 4.293, 20.45], [2.116, 9.604, 17.097], [8.689, 1.076, 16.53], [1.144, 8.041, 15.039], [7.738, 0.026, 12.713], [10.092, 0.547, 14.913], [8.968, 9.416, 18.026], [9.886, 3.919, 15.716], [6.075, 1.212, 13.324], [8.702, 9.366, 15.033], [2.112, 5.792, 16.828], [4.503, 4.003, 13.092], [4.129, 7.798, 13.8], [4.421, 6.855, 15.314], [3.698, 0.257, 16.455], [7.526, 9.309, 13.931], [0.517, 4.482, 16.628], [4.291, 0.123, 13.245], [4.024, 8.013, 16.409], [2.859, 1.196, 12.166]]}, "run_times": ["melt and quench of 2 cells with the learned potential PET-MAD, 64 runs (162 atoms): 2,107 to 5,176 s each on 4 vCPUs (AMD EPYC, Intel Xeon).", "r²SCAN relaxation, 128 runs (162 atoms): 114 to 849 s each on 16 vCPUs (AMD EPYC, Intel Xeon).", "HSE06 single point, 4 runs (162 atoms): 663 to 802 s each on 16 vCPUs (Intel Xeon)."]}